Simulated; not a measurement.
{"property": "how strain changes a point defect's energies", "host": "B2 RuAl", "formula": "RuAl", "defect": "W on a site of Ru", "symbol": "W_Ru", "method": "Plane-wave PAW DFT, in a supercell of 128 sites with 6×6×6 k-points, Methfessel–Paxton smearing of 0.2 eV and the defect's own symmetry, at 0 K and without vibrations, dispersion or spin–orbit coupling. It started on that site and was rattled and relaxed, and no other site was searched. PBEsol relaxed the atoms to 0.005 eV/Å without strain, and to 0.01 at each strain of the series. r²SCAN and RPBE each moved the atoms again, without strain. Each method has its own lattice and elastic constants, and its cutoff's middle is 390 eV in PBEsol, 450 eV in r²SCAN and 390 eV in RPBE. Each relaxed cell was searched for lower electronic states of that symmetry. A strained one starts from the unstrained structure and magnetic order, so another form may come lower under strain. Dipoles come from the stress less the perfect supercell's, averaged over the defect's own symmetry.", "known_error": "On about 4×4×4 k-points the main method (PBEsol, or RPBE in Fe, Co and Ni) missed 63 measured volumes of solutes and vacancies in elemental metals by just over 25% of their mean size on average, with every clear sign right, which narrowly fails a mark that was set beforehand. It was worst in iron and for both vacancies that were checked, whose contractions came out about twice the measured ones. No compound was checked. The series' departures from straight lines depend on the k-mesh, and are unsure.", "definitions": "Strain and stress are positive in tension. The conventional cell's a lies along x and its b in the plane of x and y, and tensors are listed as xx, yy, zz, yz, xz and xy. The elastic dipole is minus the formation energy's slope in the strain, with the atoms' chemical potentials fixed. The relaxation volume is that energy's slope in the pressure, where 1 Å³ is 6.24 meV/GPa. It's the crystal's change of volume at a fixed number of sites. An atom's listed neighbours are only its nearest, and may leave out bonds that are over about a tenth longer. Under biaxial strain the crystal is a film on the named plane with a free face, and under uniaxial stress a bar along the named direction with free sides, both by linear elasticity.", "notes": [], "host_crystal": {"space_group": "Pm-3m", "a_b_c_Å": {"PBEsol": [2.976, 2.976, 2.976], "r²SCAN": [2.983, 2.983, 2.983], "RPBE": [3.021, 3.021, 3.021]}, "volume_per_atom_Å3": {"PBEsol": 13.18, "r²SCAN": 13.27, "RPBE": 13.79}, "bulk_modulus_GPa": {"PBEsol": 219, "r²SCAN": 221, "RPBE": 194}, "elastic_constants_in_PBEsol_GPa": {"C11": 337, "C12": 160, "C44": 136}}, "structure_in_PBEsol": {"point_group_within_0.04_Å": "m-3m", "in_words": "One W has 8 Al at 2.72 Å and 6 Ru at 2.84 Å, and lies on a site of Ru, which in the perfect crystal has 8 neighbours at a mean 2.58 Å.", "nearest_atoms_Å": ["W 0.00 0.00 0.00", "Al 1.57 1.57 1.57", "Al -1.57 1.57 1.57", "Al 1.57 1.57 -1.57", "Al -1.57 1.57 -1.57", "Al -1.57 -1.57 1.57", "Al 1.57 -1.57 1.57", "Al -1.57 -1.57 -1.57", "Al 1.57 -1.57 -1.57", "Ru 0.00 0.00 2.84", "Ru 2.84 0.00 0.00", "Ru -2.84 0.00 0.00", "Ru 0.00 0.00 -2.84", "Ru 0.00 2.84 0.00", "Ru 0.00 -2.84 0.00"]}, "Bader_charges_and_volumes_in_PBEsol": "W -0.43 e and 18.6 Å³; the perfect host's Al +1.95 e and 5.3 Å³; the perfect host's Ru -1.95 e and 21.1 Å³", "elastic_dipole_eV": {"PBEsol": [5.8, 5.8, 5.8, 0.0, 0.0, 0.0], "r²SCAN": [6.1, 6.1, 6.1, 0.0, 0.0, 0.0], "RPBE": [5.3, 5.3, 5.3, 0.0, 0.0, 0.0]}, "relaxation_volume_Å3": {"PBEsol": 4.2, "r²SCAN": 4.5, "RPBE": 4.4}, "slopes_of_the_formation_energy": {"meV_per_%_of_biaxial_strain": {"(0 0 1)": {"PBEsol": -61, "r²SCAN": -66, "RPBE": -56}}, "meV_per_%_of_strain_under_uniaxial_stress": {"[1 0 0]": {"PBEsol": -21, "r²SCAN": -23, "RPBE": -19}}}, "agreement_of_the_methods": "Each of the defect's volumes and slopes has 3 methods. Of the 3 that aren't close to zero, they agree on every sign, and their range is a median 15% of the largest size.", "series_in_PBEsol": {"hydrostatic_pressure": {"volume_change_%": [-1.5, 0.0, 1.5], "pressure_GPa": [3.41, 0.0, -3.17], "defect": {"change_in_formation_energy_meV": [88, 0, -85], "mean_distance_from_W_to_its_8_nearest_Al_Å": [2.704, 2.72, 2.735]}}, "biaxial_strain_on_(0 0 1)": {"strain_%": [-2.0, -1.0, 0.0, 1.0, 2.0], "stress_GPa": [-7.35, -3.56, 0.0, 3.35, 6.53], "volume_change_per_unit_strain": 1.05, "defect": {"change_in_formation_energy_meV": [117, 60, 0, -62, -128], "mean_distance_from_W_to_its_8_nearest_Al_Å": [2.699, 2.709, 2.72, 2.732, 2.745]}}, "uniaxial_stress_along_[1 0 0]": {"strain_%": [-1.0, 0.0, 1.0], "stress_GPa": [-2.4, 0.0, 2.28], "volume_change_per_unit_strain": 0.36, "defect": {"change_in_formation_energy_meV": [20, 0, -21], "mean_distance_from_W_to_its_8_nearest_Al_Å": [2.716, 2.72, 2.724]}}}, "run_times": ["PBEsol relaxation, in the DFT code (128 atoms): 37 s on 32 vCPUs (AMD EPYC).", "PBEsol relaxation and search for lower states of the perfect supercell, in the DFT code (128 atoms): 69 s on 32 vCPUs (AMD EPYC).", "PBEsol relaxation and search for lower states, in the DFT code (128 atoms): 432 s on 32 vCPUs (AMD EPYC).", "PBEsol relaxations and searches for lower states under strain of the perfect supercell, in the DFT code, 3 runs (128 atoms): 167 to 805 s each on 32 vCPUs (AMD EPYC).", "PBEsol relaxations and searches for lower states under strain, in the DFT code, 3 runs (128 atoms): 677 to 2,122 s each on 32 vCPUs (AMD EPYC).", "r²SCAN relaxation and search for lower states of the perfect supercell, in the DFT code (128 atoms): 114 s on 32 vCPUs (AMD EPYC).", "r²SCAN relaxation and search for lower states, in the DFT code (128 atoms): 588 s on 32 vCPUs (AMD EPYC).", "RPBE relaxation and search for lower states of the perfect supercell, in the DFT code (128 atoms): 80 s on 32 vCPUs (AMD EPYC).", "RPBE relaxation and search for lower states, in the DFT code (128 atoms): 412 s on 32 vCPUs (AMD EPYC)."]}